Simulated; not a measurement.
{"formula": "La4SiBiTe2", "space_group": "P2/m", "property": "plasma frequency and Fermi velocity", "method": {"name": "r²SCAN+rVV10", "program": "The DFT code and BoltzTraP2 26.3.1", "known_error": "In our tests on 28 metals, its plasma frequencies missed the measured ones by 13% in the median and were mostly too high, most of all in the magnets Fe and FeSn, at 1.7 and 2.6 times the measured."}, "notes": ["BoltzTraP2 interpolated the bands from 562 irreducible k-points. The sums over the Fermi surface are at 300 K, without spin–orbit coupling. The plasma frequency is Drude's, unscreened. All electrons are taken to have one mean free path λ, which isn't calculated. Correlations that make electrons heavier are left out."], "structure": {"cell": {"a": 7.922, "b": 4.551, "c": 7.934, "beta": 109.25}, "sites": [["La", "2m", 0.2367, 0, 0.7595], ["La", "2n", 0.23, 0.5, 0.2314], ["Si", "1a", 0, 0, 0], ["Bi", "1f", 0, 0.5, 0.5], ["Te", "1e", 0.5, 0.5, 0], ["Te", "1g", 0.5, 0, 0.5]], "relaxed_in": "r²SCAN+rVV10", "starting_structure": "a calculated one from the Alexandria database"}, "values": {"plasma_frequency_eV": 3.07, "rms_fermi_velocity_1e5_m_per_s": 6.34, "resistivity_times_mean_free_path_1e-16_ohm_m2": 33.4, "lowest_plasma_frequency_eV": 2.99, "highest_plasma_frequency_eV": 3.14, "resistivity_times_mean_free_path_along_best_axis_1e-16_ohm_m2": 32.5, "resistivity_times_mean_free_path_along_worst_axis_1e-16_ohm_m2": 34.7}, "ground_state": {"method": "r²SCAN+rVV10", "program": "dft", "energy_above_hull_meV_per_atom": 19, "magnetic_order": "none"}, "notes_on_the_results": {"notes": ["The plasma frequency is 3.14 eV along b, 3.06 at 14° from the normal to the bc plane and 2.99 at 14° from c, with a root mean square of 3.07. On their own k-mesh, these sums have 0.30 states per eV and atom at the Fermi level.", "The resistivity times λ is 32.5 × 10⁻¹⁶ Ω m² along b, 33.0 at 20° from the normal to the bc plane and 34.7 at 20° from c, with a harmonic mean of 33.4."]}, "run_times": {"this_property": ["r²SCAN+rVV10 single point with band energies, 5 runs (8 atoms, 168 k-points): from 10 s (bands at 78 k-points) to 23 s (bands at 320 k-points) on 16 vCPUs (AMD EPYC), summing to 86 s.", "BoltzTraP2, band interpolation and Boltzmann transport, 3 runs (8 atoms, 2 bands): from 2 s (225 irreducible k-points) to 4 s (562 irreducible k-points) on 4 vCPUs (AMD EPYC), summing to 9 s.", "Together these used 24 vCPU-minutes."]}}